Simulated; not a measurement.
{"formula": "UMo5O16", "space_group": "P2", "property": "a calculation that gave no result", "of": {"calculation": "piezoelectricity"}, "method": {"name": "piezoelectricity, for the crystal as relaxed in r²SCAN+U (U = 1 eV on uranium and 2.7 eV on Mo)", "program": "dft"}, "notes": ["Perturbation theory here doesn't take r²SCAN+U with spin. So this calculation moves atoms for the vibrations and the Born charges, and takes the electronic permittivity from HSE06, or failing that from PBEsol. It also repeats the whole in PBEsol, for comparison.", "The remaining notes are on the crystal's structure and ground state.", "The ground state's moments on uranium are the spins alone, without the orbital moments that spin–orbit coupling brings. The real moments on uranium, and their order, may be quite different, or they may vanish.", "The gap in r²SCAN+U may be too narrow, but a U on Mo or W can also open a gap in a crystal that is really a metal.", "r²SCAN+U can choose the wrong magnetic order, or give one to a crystal that really has none."], "structure": {"cell": {"a": 7.201, "b": 4.122, "c": 9.889, "beta": 91.48}, "sites": [["U", "1a", 0, 0.002, 0], ["Mo", "1c", 0.5, 0.1079, 0], ["Mo", "2e", 0.2541, 0.1007, 0.3224], ["Mo", "2e", 0.2431, 0.9016, 0.6857], ["O", "1a", 0, 0.5019, 0], ["O", "1c", 0.5, 0.52, 0], ["O", "2e", 0.0062, 1.0015, 0.2472], ["O", "2e", 0.1905, 1.0106, 0.4948], ["O", "2e", 0.2525, 0.5141, 0.3173], ["O", "2e", 0.2407, 0.4908, 0.6813], ["O", "2e", 0.2876, 0.0204, 0.1213], ["O", "2e", 0.2873, -0.0001, 0.8774], ["O", "2e", 0.501, 0.0124, 0.3463]], "relaxed_in": "r²SCAN+U (U = 1 eV on uranium and 2.7 eV on Mo)", "starting_structure": "a measured one from the Crystallography Open Database"}, "ground_state": {"method": "r²SCAN+U", "program": "dft", "energy_above_hull_meV_per_atom": 0, "magnetic_order": "antiferromagnetic"}, "notes_on_the_results": {"notes": ["Under a small strain the magnetic atoms' orbitals changed their filling, so the response couldn't be followed."]}, "run_times": {"this_calculation": ["r²SCAN+U finite-difference Γ-point phonons with their ground state (44 atoms, 48 k-points, spin-polarised): 4.4 h on 16 vCPUs (AMD EPYC).", "r²SCAN+U single point with Berry-phase polarisation, 67 runs (44 atoms, 5×5×5 k-mesh, spin-polarised): 6.8 to 35 min each on 32 vCPUs, summing to 18 h.", "r²SCAN+U single point with Berry-phase polarisation, 2 runs (44 atoms, 80 k-points, spin-polarised): 7.1 to 10 min each on 16 vCPUs (Intel Xeon).", "HSE06 single point (44 atoms, 15 k-points, spin-polarised): 37 min on 16 vCPUs (Intel Xeon).", "HSE06 DFPT permittivity and Born charges with their ground state (44 atoms, 15 k-points, spin-polarised): 3.4 h on 32 vCPUs (Intel Xeon).", "PBEsol+U single point, 3 runs (44 atoms, spin-polarised): from 45 s to 91 s (both of those: 24 k-points) on 16 vCPUs, summing to 3.2 min.", "PBEsol+U search for the lowest filling of the orbitals (44 atoms, 6 k-points, spin-polarised, light settings): 13 min on 4 vCPUs (Intel Xeon).", "PBEsol+U single point with band energies, 2 runs (44 atoms, 75 k-points, spin-polarised): 5.1 min (bands at 37 k-points) and 6.7 min (bands at 59 k-points) on 16 vCPUs (Intel Xeon).", "PBEsol+U DFPT permittivity and Born charges with their ground state (44 atoms, 15 k-points, spin-polarised): 19 min on 16 vCPUs (Intel Xeon).", "PBEsol+U DFPT permittivity and Born charges with their ground state (44 atoms, 36 k-points, 192-point k-mesh for the field's response in a reduced basis, spin-polarised): 26 min on 32 vCPUs (Intel Xeon).", "Together these used 797 vCPU-hours."]}}